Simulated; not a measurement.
{"formula": "WS2", "space_group": "P6_3/mmc", "property": "a dopant's or impurity's charge states, levels and formation energy", "of": {"defect": "Si on W's site"}, "series": ["Guests on W's site in WS2 (P6_3/mmc)", "Si on W's site in different crystals"], "results": {"r²SCAN+rVV10": {"method": {"name": "r²SCAN+rVV10 supercell at one k-point, searched from several starting structures in PBEsol, corrected for its size, and set against HSE06's band edges, with the energies of the states that are stable or nearly so from a larger supercell of 114 atoms at four k-points", "program": "VASP 6.6.1 for the supercells and the alignment of the band edges, and our DFT code for the host's permittivities, gap in HSE06 and competing phases, with our own scripts for the search, the relaxations and the size correction", "known_error": "As it's run here, against 16 measured levels of s and p elements on a site (12 in Si or Ge), this method was 0.09 eV off on average, or 7% of the gap (34% at worst), where guessing mid-gap is 31% off. That passed our mark. It gave no value for 2 more. The tests of the method as it's run here weren't blind: the calculation, and our rules for which values count, were refined after results on those cases had been seen, though nothing was fitted to them. Formation energies were checked only for 8 interstitial 3d metals in Si, and were 0.43 eV (16%) from measured ones on average, and mostly too low.", "formation_energies": "They are VASP's, all shifted by under 0.01 eV, which is our DFT code's difference from it on single points at a charge of −2, each with its own elements. That is because VASP's PAW files here are lighter."}, "values": {"host_band_gap_in_HSE06_eV": 1.58, "stable_charges": [0, -1, -2], "transition_levels": [{"charges": "0/-1", "above_valence_band_eV": 0.45, "below_conduction_band_eV": 1.13}, {"charges": "-1/-2", "above_valence_band_eV": 0.71, "below_conduction_band_eV": 0.87}], "formation_energy_with_fermi_level_at_valence_band_top_eV": {"+1": 3.95, "0": 3.73, "-1": 4.18, "-2": 4.89}, "formation_energy_with_fermi_level_in_mid_gap_eV": 3.31, "growth_for_these_energies": {"favours_the_defect": "most", "chemical_potentials_from_elements_at_0_K_eV": {"Si": -0.17, "W": -0.66}, "in_equilibrium_with": ["solid SiS₂ from the Materials Project"]}, "unpaired_electrons": {"0": null, "-1": 1, "-2": 0}, "capture_of_a_carrier": {"check_of_the_relaxation_energy": {"method": "r²SCAN+rVV10 in VASP, on its own structures, corrected for each cell's size", "in_the_first_supercell_at_one_k_point_eV": 0.04, "in_114_atoms_with_four_k_points_eV": 0.02}, "charge_before": -1, "captures": "electron", "zero_phonon_line_eV": 0.87, "relaxation_energy_eV": 0.04, "mean_phonon_energy_meV": null, "huang_rhys_factor": null, "classical_barrier_to_nonradiative_capture_eV": null, "emission_peak_if_radiative_eV": 0.83, "emission_width_at_300_K_eV": 0.11}}, "bader_charges": {"method": "Bader's partition of r²SCAN+rVV10's density in our DFT code, on VASP's structures and spins, in units of e. They are usually much smaller than formal charges.", "by_the_cell's_charge": {"0": {"guest": 2.32, "atom_that_it_replaces": 1.46, "nearest_neighbours": [{"element": "S", "count": 5, "mean_charge": -0.93, "in_the_perfect_crystal": -0.73}]}, "−1": {"guest": 2.29, "atom_that_it_replaces": 1.46, "nearest_neighbours": [{"element": "S", "count": 6, "mean_charge": -0.92, "in_the_perfect_crystal": -0.73}]}, "−2": {"guest": 2.35, "atom_that_it_replaces": 1.46, "nearest_neighbours": [{"element": "S", "count": 6, "mean_charge": -0.95, "in_the_perfect_crystal": -0.73}]}}}, "second_code": {"method": "Our DFT code repeated the stable states in r²SCAN+rVV10 as single points on VASP's structures and spins, with its own PAW files and its own energies of the elements. It then searched each for a lower electronic state, with the spin free and the atoms held. The structures, the band edges, any change in a larger supercell and any hydrogen-like estimate are taken from the first calculation, so those aren't checked.", "levels_above_valence_band": {"(0/−1)": {"VASP_eV": 0.45, "dft_eV": 0.44, "difference_as_percent_of_the_gap": -0.3}, "(−1/−2)": {"VASP_eV": 0.71, "dft_eV": 0.7, "difference_as_percent_of_the_gap": -0.8}}, "formation_energy_from_the_elements_in_mid_gap": {"VASP_eV": 3.8, "dft_eV": 3.79, "difference_as_percent": -0.1}, "search_by_charge": {"0": "It found no state more than 0.05 eV lower.", "−1": "It found no state more than 0.05 eV lower.", "−2": "It found no state more than 0.05 eV lower."}}, "g0w0": {"method": "Our DFT code ran G₀W₀ from r²SCAN, without spin–orbit coupling, on the host's own cell, with a k-mesh of 5×5×2, and on the defect's closed shells, with the supercell's 54 sites and one k-point. A closed shell's quasiparticle gives the level with the atoms held, and our own code corrects that for the cell's size, taking its charge as a point. It also adds the change that treating the layers as dielectric slabs makes to r²SCAN+rVV10's level in that cell. VASP's energy of the relaxation that follows is added where an electron leaves, and subtracted where one arrives. A level that takes several electrons at once is the mean of its steps. These levels weren't converged in the cell's size or checked against measurements, and a d or f level can depend strongly on the functional from which G₀W₀ starts.", "host's_gap_eV": 1.58, "levels": {"(−1/−2)": {"r²SCAN+rVV10's_level_as_percent_of_HSE06's_gap": 45, "G₀W₀'s_level_above_its_valence_band_eV": 0.75, "as_percent_of_its_gap": 47, "steps": [{"from_charge": -2, "to_charge": -1, "G₀W₀'s_level_with_the_atoms_held_eV": 0.83, "r²SCAN+rVV10's_relaxation_energy_eV": 0.04, "change_in_a_larger_supercell_eV": -0.12}]}}}}, "HSE06": {"method": {"name": "HSE06 supercell at one k-point, with the atoms relaxed from where r²SCAN+rVV10 left them after a search in PBEsol, and corrected for its size, with r²SCAN+rVV10's changes of energy in a larger supercell of 114 atoms at four k-points", "program": "Our DFT code, after the semilocal runs in VASP 6.6.1, with our own scripts for the search, the relaxations and the size correction", "known_error": "As it's run here, against 18 measured levels of s and p elements on a site (13 in Si or Ge), this method was 0.08 eV off on average, or 9% of the gap (36% at worst), and mostly too high, where guessing mid-gap is 32% off. That passed our mark. The tests of the method as it's run here weren't blind: the calculation, and our rules for which values count, were refined after results on those cases had been seen, though nothing was fitted to them."}, "values": {"host_band_gap_eV": 1.59, "stable_charges": [0, -1, -2], "transition_levels": [{"charges": "0/-1", "above_valence_band_eV": 0.26, "below_conduction_band_eV": 1.33}, {"charges": "-1/-2", "above_valence_band_eV": 0.57, "below_conduction_band_eV": 1.02}], "capture_of_a_carrier": {"check_of_the_relaxation_energy": {"method": "r²SCAN+rVV10 in VASP, on its own structures, corrected for each cell's size", "in_the_first_supercell_at_one_k_point_eV": 0.04, "in_114_atoms_with_four_k_points_eV": 0.02}, "charge_before": -1, "captures": "electron", "zero_phonon_line_eV": 1.02, "relaxation_energy_eV": 0.06, "mean_phonon_energy_meV": null, "huang_rhys_factor": null, "classical_barrier_to_nonradiative_capture_eV": null, "emission_peak_if_radiative_eV": 0.96, "emission_width_at_300_K_eV": 0.13}}}, "DD-RSH-CAM": {"method": {"name": "DD-RSH-CAM supercell at one k-point, with the atoms relaxed from where r²SCAN+rVV10 left them after a search in PBEsol, and corrected for its size, with r²SCAN+rVV10's changes of energy in a larger supercell of 114 atoms at four k-points", "program": "Our DFT code, after the semilocal runs in VASP 6.6.1, with our own scripts for the search, the relaxations and the size correction", "known_error": "As it's run here, against 16 measured levels of s and p elements on a site (13 in Si or Ge), this method was 0.10 eV off on average, or 10% of the gap (42% at worst), and mostly too high, where guessing mid-gap is 31% off. That passed our mark. It gave no value for 2 more. The tests of the method as it's run here weren't blind: the calculation, and our rules for which values count, were refined after results on those cases had been seen, though nothing was fitted to them."}, "values": {"host_band_gap_eV": 1.62, "stable_charges": [0, -1, -2], "transition_levels": [{"charges": "0/-1", "above_valence_band_eV": 0.3, "below_conduction_band_eV": 1.32}, {"charges": "-1/-2", "above_valence_band_eV": 0.62, "below_conduction_band_eV": 0.99}], "capture_of_a_carrier": {"check_of_the_relaxation_energy": {"method": "r²SCAN+rVV10 in VASP, on its own structures, corrected for each cell's size", "in_the_first_supercell_at_one_k_point_eV": 0.04, "in_114_atoms_with_four_k_points_eV": 0.02}, "charge_before": -1, "captures": "electron", "zero_phonon_line_eV": 0.99, "relaxation_energy_eV": 0.05, "mean_phonon_energy_meV": null, "huang_rhys_factor": null, "classical_barrier_to_nonradiative_capture_eV": null, "emission_peak_if_radiative_eV": 0.95, "emission_width_at_300_K_eV": 0.12}}}}, "agreement": "The functionals r²SCAN+rVV10, HSE06 and DD-RSH-CAM agree that this defect can turn negative (an acceptor level), and that it is stable at a charge of 0, −1 and −2. A level counts here however deep it is, and needn't dope the crystal. Of the levels that can be compared, (0/−1) differs most: r²SCAN+rVV10, HSE06 and DD-RSH-CAM put it 28%, 16% and 19% of the way up their gaps, and differ by 12% of the gap. These results aren't independent: the hybrids start from r²SCAN+rVV10's structures and spins, or from each other's, and try no other charge, and r²SCAN+rVV10 takes HSE06's band edges.", "formation_energy_from_the_elements_in_mid_gap": {"about": "The guest comes from its element at 0 K, and any atom that it replaces returns to its own, so no compound limits their chemical potentials. The Fermi level is in the middle of HSE06's gap, and each method has its own lowest charge there. The elements have r²SCAN's structures and magnetic orders in each method, but for weak moments and moves worth under 0.05 eV, and any change that r²SCAN found in a larger supercell is added in each. Unless it's noted otherwise, the r²SCAN and rev-vdW-DF2 values are VASP's, shifted by our DFT code's difference from it on single points in r²SCAN. The HSE06 value comes from the same code and supercells as its levels, with no dispersion forces. The rev-vdW-DF2 value comes from single points in VASP on r²SCAN's structures and spins, at each charge within 0.5 eV of the lowest in r²SCAN. HSE06's and rev-vdW-DF2's formation energies haven't been checked against measurements. HSE06's value rests on elemental W, and a hybrid is poorly suited to a metal with partly filled d bands.", "r²SCAN+rVV10": {"program": "VASP, shifted towards our DFT code", "charge": -2, "energy_eV": 3.79}, "HSE06": {"program": "our DFT code", "charge": -2, "energy_eV": 3.64, "by_charge_with_fermi_level_at_valence_band_top_eV": {"0": 4.4, "−1": 4.66, "−2": 5.23}}, "rev-vdW-DF2": {"program": "VASP, shifted towards our DFT code", "charge": -2, "energy_eV": 3.64}, "agreement": {"on_the_sign": "they agree", "spread_eV": 0.15, "spread_as_percent_of_the_mean_size": 4}}, "explaining_quantities": {"about": "These are for the first supercell, and the charges that came out stable, except those whose energy is only an estimate. Each functional relaxes from the last one's structure, and stops once it's predicted to gain under 8 meV more (16 in r²SCAN, after its first step), so distances may be a few hundredths of an Å off its own minimum, or still the last one's. One k-point can split bonds that should be equal, by as much as 6% for a soft centre in a narrow gap, and so a splitting of that size doesn't show a real distortion. A guest's move off its site may be false too. Orbitals are Kohn–Sham ones at the supercell's one k-point, which misses the band edges, and count from that functional's own valence-band top with no correction for the cell's charge, so they aren't transition levels. The nearest atoms needn't all be bonded.", "host_band_edges_on_r²SCAN+rVV10's_structure_with_the_mean_potentials_aligned": {"r²SCAN+rVV10": {"valence_band_top_eV": 0.0, "conduction_band_bottom_eV": 1.15}, "HSE06": {"valence_band_top_eV": -0.25, "conduction_band_bottom_eV": 1.33}}, "host_static_permittivity_in_r²SCAN_principal_values": [5.4, 13.3, 13.3], "r²SCAN+rVV10": {"moments_and_shares": "within VASP's atomic spheres", "nearest_atoms_of_the_replaced_atom_Å": {"S": [2.4, 2.4, 2.41, 2.41, 2.41, 2.41]}, "by_charge": {"0": {"is_settled": false, "nearest_atoms_Å": {"S": [2.21, 2.21, 2.26, 2.28, 2.32], "W": [2.81]}, "guest_off_its_site_Å": 0.55, "largest_move_of_a_host_atom_Å": 0.35, "the_cell's_moment_μB": 2, "moment_on_the_guest_μB": 0.02, "highest_filled_orbital": {"eV": -0.28, "percent_on_the_guest": 2}, "lowest_empty_orbital": {"eV": 0.05, "percent_on_the_guest": 2}}, "-1": {"no_atom_moved_in_this_functional": true, "nearest_atoms_Å": {"S": [2.32, 2.32, 2.33, 2.33, 2.35, 2.36]}, "guest_off_its_site_Å": 0.04, "largest_move_of_a_host_atom_Å": 0.09, "the_cell's_moment_μB": 1, "moment_on_the_guest_μB": 0.01, "highest_filled_orbital": {"eV": 0.16, "percent_on_the_guest": 1}, "lowest_empty_orbital": {"eV": 0.47, "percent_on_the_guest": 1}}, "-2": {"no_atom_moved_in_this_functional": true, "nearest_atoms_Å": {"S": [2.31, 2.32, 2.32, 2.32, 2.32, 2.32]}, "guest_off_its_site_Å": 0.02, "largest_move_of_a_host_atom_Å": 0.1, "the_cell's_moment_μB": 0, "highest_filled_orbital": {"eV": 0.67, "percent_on_the_guest": 1}, "lowest_empty_orbital": {"eV": 1.48, "percent_on_the_guest": 0}}}}, "HSE06": {"moments_and_shares": "Hirshfeld's and Voronoi's, in our DFT code", "nearest_atoms_of_the_replaced_atom_Å": {"S": [2.39, 2.39, 2.4, 2.4, 2.4, 2.4]}, "by_charge": {"0": {"nearest_atoms_Å": {"S": [2.2, 2.2, 2.25, 2.26, 2.31], "W": [2.82]}, "guest_off_its_site_Å": 0.54, "largest_move_of_a_host_atom_Å": 0.35, "the_cell's_moment_μB": 2, "moment_on_the_guest_μB": 0.05, "highest_filled_orbital": {"eV": -0.4, "percent_on_the_guest": 2}, "lowest_empty_orbital": {"eV": 0.4, "percent_on_the_guest": 3}}, "-1": {"nearest_atoms_Å": {"S": [2.3, 2.3, 2.31, 2.32, 2.34, 2.35]}, "guest_off_its_site_Å": 0.04, "largest_move_of_a_host_atom_Å": 0.09, "the_cell's_moment_μB": 1, "moment_on_the_guest_μB": 0.04, "highest_filled_orbital": {"eV": 0.1, "percent_on_the_guest": 4}, "lowest_empty_orbital": {"eV": 0.88, "percent_on_the_guest": 4}}, "-2": {"nearest_atoms_Å": {"S": [2.3, 2.31, 2.31, 2.31, 2.31, 2.31]}, "guest_off_its_site_Å": 0.02, "largest_move_of_a_host_atom_Å": 0.1, "the_cell's_moment_μB": 0, "highest_filled_orbital": {"eV": 0.66, "percent_on_the_guest": 4}, "lowest_empty_orbital": {"eV": 1.87, "percent_on_the_guest": 0}}}}, "DD-RSH-CAM": {"moments_and_shares": "Hirshfeld's and Voronoi's, in our DFT code", "nearest_atoms_of_the_replaced_atom_Å": {"S": [2.39, 2.39, 2.4, 2.4, 2.4, 2.4]}, "by_charge": {"0": {"nearest_atoms_Å": {"S": [2.2, 2.2, 2.25, 2.27, 2.31], "W": [2.82]}, "guest_off_its_site_Å": 0.54, "largest_move_of_a_host_atom_Å": 0.34, "the_cell's_moment_μB": 2, "moment_on_the_guest_μB": 0.05, "highest_filled_orbital": {"eV": -0.37, "percent_on_the_guest": 3}, "lowest_empty_orbital": {"eV": 0.46, "percent_on_the_guest": 3}}, "-1": {"nearest_atoms_Å": {"S": [2.3, 2.3, 2.32, 2.32, 2.34, 2.35]}, "guest_off_its_site_Å": 0.04, "largest_move_of_a_host_atom_Å": 0.09, "the_cell's_moment_μB": 1, "moment_on_the_guest_μB": 0.04, "highest_filled_orbital": {"eV": 0.12, "percent_on_the_guest": 4}, "lowest_empty_orbital": {"eV": 0.92, "percent_on_the_guest": 4}}, "-2": {"nearest_atoms_Å": {"S": [2.3, 2.31, 2.31, 2.31, 2.31, 2.31]}, "guest_off_its_site_Å": 0.02, "largest_move_of_a_host_atom_Å": 0.1, "the_cell's_moment_μB": 0, "highest_filled_orbital": {"eV": 0.67, "percent_on_the_guest": 4}, "lowest_empty_orbital": {"eV": 1.94, "percent_on_the_guest": 0}}}}}, "structure": {"host": {"relaxed_in": "r²SCAN+rVV10", "relaxed_by": "our DFT code", "cell": {"a": 3.17, "c": 12.494}, "sites": [["W", "2c", "1/3", "2/3", 0.25], ["S", "4f", "1/3", "2/3", 0.6249]], "starting_structure": "a measured one from the Crystallography Open Database"}, "defect_in_r²SCAN+rVV10": {"supercell_vectors_Å": [[9.511, 0.0, 0.0], [4.756, 8.237, 0.0], [0.0, 0.0, 12.494]], "the_16_nearest_atoms_from_the_guest_by_charge_Å": {"0, not settled": [["S", -1.26, -1.19, -1.36], ["S", 0.39, 1.7, -1.35], ["S", -1.02, -1.12, 1.68], ["S", 0.44, 1.46, 1.69], ["S", 1.82, -1.07, -0.95], ["W", -1.23, 2.51, 0.27], ["W", -2.81, -0.2, 0.27], ["S", 2.14, -1.25, 2.03], ["W", 2.0, 2.58, 0.29], ["W", -1.23, -3.04, 0.28], ["S", -2.83, 1.63, -1.29], ["W", 3.62, -0.28, 0.43], ["W", 2.04, -3.02, 0.43], ["S", -2.76, 1.59, 1.86], ["S", 3.55, 1.55, -1.19], ["S", 0.44, -3.88, -1.2]], "-1": [["S", -0.03, 1.78, 1.48], ["S", -0.04, 1.78, -1.49], ["S", 1.53, -0.93, 1.48], ["S", 1.53, -0.93, -1.49], ["S", -1.58, -0.92, 1.47], ["S", -1.58, -0.92, -1.48], ["W", 1.59, 2.77, 0.0], ["W", 3.2, -0.01, -0.01], ["W", -1.64, 2.79, 0.0], ["W", 1.61, -2.82, -0.01], ["W", -3.27, -0.02, 0.0], ["W", -1.66, -2.83, -0.01], ["S", 3.15, 1.82, 1.55], ["S", 3.15, 1.82, -1.56], ["S", -0.01, -3.67, 1.54], ["S", -3.19, 1.82, 1.55]], "-2": [["S", -0.01, 1.78, 1.47], ["S", -1.55, -0.91, 1.47], ["S", -1.54, -0.9, -1.48], ["S", -0.01, 1.78, -1.48], ["S", 1.54, -0.91, 1.47], ["S", 1.54, -0.91, -1.48], ["W", -1.61, 2.78, -0.01], ["W", 1.6, 2.79, 0.0], ["W", 3.23, -0.03, -0.01], ["W", 1.61, -2.8, 0.0], ["W", -3.25, -0.01, 0.0], ["W", -1.62, -2.82, 0.0], ["S", 3.16, 1.82, 1.55], ["S", 3.16, 1.82, -1.56], ["S", -3.17, 1.83, 1.55], ["S", -3.17, 1.83, -1.56]]}}}, "notes": {"on all the methods": ["Charges from +2 to −2 were calculated, in a supercell of 54 atoms whose images lie 9.5 Å apart. There, at one mean-value k-point, away from Γ, VASP relaxed 79 defect structures with PBEsol, and then, with r²SCAN+rVV10, the best at each charge that the defect held. A relaxation stops, often at its first step in the second functional, once it is predicted to gain under 4 meV more in the first or 8 meV in the second (16 after its first step), and that gain is counted. One that runs out of steps may have up to 50 meV left. The size correction (after Kumagai and Oba) uses a static permittivity of 5.4 to 13.3 by axis. That correction takes the crystal as uniform, and served for the search's comparisons of sites, structures and spins in PBEsol and r²SCAN+rVV10, and for relaxation energies. For the formation energies and levels it was then replaced, in each functional and supercell, by a like correction for a Gaussian charge in a stack of dielectric slabs, one for each layer, with 0.8 Å of vacuum between them and the same overall permittivities. That includes a dipole across the nearest gap between layers, whose size was matched to the far atoms' potentials. None of the tests against measurements used the slabs. Of the structures in PBEsol, 48 began from random distortions, at charges of +1, 0, −1 and −2, and three of these came to no usable end. Where PBEsol left other forms near the best there, the lowest few were relaxed in r²SCAN+rVV10 too. Last, two in PBEsol began from the best structure of a nearby charge, which led to a lower state at a charge of +1. That stage, with its finds carried to nearby charges, lowered the first supercell's own state by 0.23 eV at +1. Since the first supercell's size can decide between close structures, three more of them, at charges of 0 and −1, were relaxed in r²SCAN+rVV10 in a larger one too. So were two that came of relaxing a winner's structure at a nearby charge in the first supercell, at charges of +1 and −2. For the charge 0 such a structure lies 0.17 eV (11% of HSE06's gap) below the earlier choice there, and 0.05 eV below it in the first supercell. It takes that one's place in both cells. A structure that was replaced didn't go on to the hybrids, in which it could be the lower.", "An electron that might trap itself beside it wasn't sought.", "Only the nearest neighbours are listed, so longer bonds may be left out.", "Every value leaves out spin–orbit coupling, which in r²SCAN+rVV10 narrows the host's gap by 0.05 eV (4%).", "The host was relaxed with its symmetry kept. On a coarser k-mesh that both codes took, VASP's gap with the supercell's PAW files differs from our DFT code's in HSE06 by +0.033 eV (+2.1%), and in DD-RSH-CAM by +0.042 eV (+2.6%). The conduction-band bottom is set by our DFT code's gap, so depths below it from VASP's cells would change by as much against VASP's own.", "DD-RSH-CAM's share of exact exchange comes from the electronic permittivity in r²SCAN, and wasn't made self-consistent. Fitted to the screening in the random-phase approximation on r²SCAN's bands, its inverse range is 1.40 Å⁻¹.", "The search can still miss a lower structure. In 91 settled defects of a random sample, twelve further random starting structures at each charge that they held lowered the least energy at some Fermi level by over 0.1 eV in 11, in r²SCAN's first supercell. The median of those falls was 0.4 eV (17% of the gap), and the largest 1.9 eV. Counting unstable charges too, 27 of 424 states fell by over 0.1 eV. This record's values include no such further random structures.", "At a charge of +1, the search's last stage replaced its earlier state, for a gain of under 0.5 eV. That earlier state could still be the lower in a larger supercell or a hybrid.", "To scale any error here, 0.1 eV is 6.3% of this crystal's gap in HSE06. The tests and other runs of ours that the methods' notes cite mostly used earlier builds of the programs."], "on r²SCAN+rVV10": ["Aligned by the mean electrostatic potential, HSE06's valence-band top lies 0.25 eV below r²SCAN+rVV10's, and its conduction-band bottom 0.19 eV above r²SCAN+rVV10's, whose gap is 1.15 eV with the supercell's settings. Unless it is said below, a deep level stays put while those edges move, so its depth changes by that edge's shift.", "With r²SCAN+rVV10, VASP also relaxed the states that are stable or nearly so in a larger supercell, of 114 atoms whose images lie 13.8 Å apart, and corrected them likewise. That changed their energies by +0.03 eV at +1, +0.03 eV at 0, +0.10 eV at −1 and −0.02 eV at −2. In that cell they and the perfect crystal were last relaxed with four k-points in place of one, which by itself changed their energies by up to 0.03 eV. But at +1 the run with four can't be used, as it didn't finish, moved the far atoms too or brought one of the defect's levels into a band. So the energy there is less sure, and takes that change from the nearest charge that has its own. The results include those changes, while the structures and the relaxation that follows a capture are the first cell's. Any other charge takes the change of the nearest one that was repeated, or of that one's earlier structure where the larger cell chose another. Counting from the valence-band top, and with the structures that the larger cell chose, the first cell alone gave (0/−1) at 0.38 eV; (−1/−2) at 0.83 eV. A still larger cell might move (−1/−2) by up to as much again, either way.", "No positive state was found to be stable in the gap (though the crossing (+1/0) lies only 0.22 eV inside the valence band).", "At a charge of 0, with two unpaired electrons and 77% of the atoms' spin on four W, it has 5 S at 2.21 to 2.32 Å, where W had 6 S at 2.41 Å (of which 1 S is now 3.21 Å away), and lies 0.6 Å off the site. At a charge of −1, with one unpaired electron and 77% of the atoms' spin on four W, it has 6 S at 2.32 to 2.36 Å, where W had 6 S at 2.41 Å. At a charge of −2, it has 6 S at 2.32 Å, where W had 6 S at 2.41 Å.", "At a charge of −1 the defect can capture an electron from the conduction-band bottom, which frees 0.87 eV. The atoms then move, by 0.9 amu^½ Å in mass-weighted distance, and give 0.04 eV to phonons, so the emission peaks at 0.83 eV. They relax too little within the cell for the phonons' energy to be told from noise, but by a classical estimate the band is 0.11 eV wide at half its height at 300 K. As it came, that energy is 32 meV, for a Huang–Rhys factor of 1.3, which is only for information. The two states' parabolas cross 4.0 eV up, which is the classical barrier to capture without light. Any error in HSE06's gap passes into these energies. With so little relaxation the barrier can't be told from noise either. In our tests of an earlier version of this method in GaN, emission peaks were 0.15 to 0.9 eV too low, or 4 to 26% of its gap.", "Each layer's mean position in its plane was held, since in a supercell one defect can make whole layers slide, as it couldn't in a large crystal. The spin isn't settled, since in the first supercell, with no unpaired electrons the charge of 0 lies only about 0.02 eV higher than with two.", "The chemical potentials rest on energies at 0 K in r²SCAN+rVV10, by our DFT code, of the elements, the host and any competing phases, each relaxed within its symmetry and searched for lower magnetic states in small cells. Those phases were picked from lists of known and predicted crystals by earlier calculations and learned potentials' estimates, so one may have been missed. Unmeasured cells that seem to be only the host with a little of the guest weren't counted.", "The formation energy depends only on the difference between the two chemical potentials, and other pairs may give the same."], "on HSE06": ["Our DFT code then relaxed the perfect cell and five of the defect's structures in HSE06, on the same lattice but without dispersion forces. The perfect cell's atoms moved by up to 0.01 Å, which gained 0.04 eV, and the defect's structures were given the same moves beforehand. The valence-band top and the gap of 1.59 eV are HSE06's by our DFT code for the crystal's own cell, whose atoms were relaxed likewise, but on a k-mesh and with its symmetry kept. That widened the gap by 0.01 eV.", "At each structure's end our DFT code searched for a lower electronic state, with the net spin free. The atoms were held in that search, so it can miss a state that is lower only once they have moved. For the states that count it found none more than 0.03 eV lower.", "With r²SCAN+rVV10, VASP also relaxed the states that are stable or nearly so in a larger supercell, of 114 atoms whose images lie 13.8 Å apart, and corrected them likewise. That changed their energies by +0.03 eV at +1, +0.03 eV at 0, +0.10 eV at −1 and −0.02 eV at −2. In that cell they and the perfect crystal were last relaxed with four k-points in place of one, which by itself changed their energies by up to 0.03 eV. But at +1 the run with four can't be used, as it didn't finish, moved the far atoms too or brought one of the defect's levels into a band. So the energy there is less sure, and takes that change from the nearest charge that has its own. HSE06 wasn't run in that cell, and its energies at those charges are given the same changes. A still larger cell might move a level by up to as much again, either way. Any other charge takes the change of the nearest one that was repeated, or of that one's earlier structure where the larger cell chose another.", "As the Fermi level rises through the gap, the defect's charge goes from 0 to −1, then −2. (0/−1) lies 0.26 eV above the valence-band top and 1.33 eV below the conduction-band bottom. (−1/−2) lies 0.57 eV above the valence-band top and 1.02 eV below the conduction-band bottom. No positive state was found to be stable in the gap (though the crossing (+1/0) lies only 0.29 eV inside the valence band).", "Counting from the valence-band top, the study from r²SCAN+rVV10's energies, in HSE06's gap of 1.58 eV on r²SCAN's structure, has (0/−1) at 0.45 eV; (−1/−2) at 0.71 eV.", "At a charge of 0, with two unpaired electrons and 66% of the atoms' spin on four W, it has 5 S at 2.20 to 2.31 Å, where W had 6 S at 2.40 Å (of which 1 S is now 3.19 Å away), and lies 0.5 Å off the site. At a charge of −1, with one unpaired electron and 59% of the atoms' spin on three W, it has 6 S at 2.30 to 2.35 Å, where W had 6 S at 2.40 Å. At a charge of −2, it has 6 S at 2.31 Å, where W had 6 S at 2.40 Å.", "The defect's own relaxation in HSE06 gained 0.02 eV at +1, 0.01 eV at 0, 0.01 eV at −1 and 0.01 eV at −2.", "At a charge of −1 the defect can capture an electron from the conduction-band bottom, which frees 1.02 eV. The atoms then move, by 1.1 amu^½ Å in mass-weighted distance, and give 0.06 eV to phonons, so the emission peaks at 0.96 eV. They relax too little within the cell for the phonons' energy to be told from noise, but by a classical estimate the band is 0.13 eV wide at half its height at 300 K. As it came, that energy is 28 meV, for a Huang–Rhys factor of 2.0, which is only for information. The two states' parabolas cross 4.2 eV up, which is the classical barrier to capture without light. Any error in HSE06's gap passes into these energies. With so little relaxation the barrier can't be told from noise either. This hybrid's light, as it's calculated here, wasn't checked against measurement.", "Each layer's mean position in its plane was held, since in a supercell one defect can make whole layers slide, as it couldn't in a large crystal."], "on DD-RSH-CAM": ["Our DFT code then relaxed the perfect cell and five of the defect's structures in DD-RSH-CAM, on the same lattice but without dispersion forces. The perfect cell's atoms moved by up to 0.01 Å, which gained 0.03 eV, and the defect's structures were given the same moves beforehand. The valence-band top and the gap of 1.62 eV are DD-RSH-CAM's by our DFT code for the crystal's own cell, whose atoms were relaxed likewise, but on a k-mesh and with its symmetry kept. That widened the gap by 0.01 eV. DD-RSH-CAM's share of exact exchange falls from 100% at short range to 9% at long range, which is the inverse of the crystal's electronic permittivity, and is half way between at 0.3 Å. Where a band edge is made of d levels whose shell isn't full, DD-RSH-CAM's gap can be far too wide: by 1 to 3 eV in the monoxides from MnO to NiO (Liu et al., 2020, J. Phys.: Condens. Matter 32, 015502). In our tests it is 0.7 eV too wide in TiO₂, whose shell is empty, and in LiCoO₂, whose cobalt has no moment, it is 6.5 eV where HSE06 gives 4.2.", "At each structure's end our DFT code searched for a lower electronic state, with the net spin free. The atoms were held in that search, so it can miss a state that is lower only once they have moved. For the states that count it found none more than 0.03 eV lower.", "With r²SCAN+rVV10, VASP also relaxed the states that are stable or nearly so in a larger supercell, of 114 atoms whose images lie 13.8 Å apart, and corrected them likewise. That changed their energies by +0.03 eV at +1, +0.03 eV at 0, +0.10 eV at −1 and −0.02 eV at −2. In that cell they and the perfect crystal were last relaxed with four k-points in place of one, which by itself changed their energies by up to 0.03 eV. But at +1 the run with four can't be used, as it didn't finish, moved the far atoms too or brought one of the defect's levels into a band. So the energy there is less sure, and takes that change from the nearest charge that has its own. DD-RSH-CAM wasn't run in that cell, and its energies at those charges are given the same changes. A still larger cell might move a level by up to as much again, either way. Any other charge takes the change of the nearest one that was repeated, or of that one's earlier structure where the larger cell chose another.", "As the Fermi level rises through the gap, the defect's charge goes from 0 to −1, then −2. (0/−1) lies 0.30 eV above the valence-band top and 1.32 eV below the conduction-band bottom. (−1/−2) lies 0.62 eV above the valence-band top and 0.99 eV below the conduction-band bottom. No positive state was found to be stable in the gap (though the crossing (+1/0) lies only 0.25 eV inside the valence band).", "Counting from the valence-band top, the study from r²SCAN+rVV10's energies, in HSE06's gap of 1.6 eV, has (0/−1) at 0.45 eV; (−1/−2) at 0.71 eV. That puts (0/−1) 1.13 eV and (−1/−2) 0.87 eV below HSE06's conduction-band bottom.", "At a charge of 0, with two unpaired electrons and 65% of the atoms' spin on four W, it has 5 S at 2.20 to 2.31 Å, where W had 6 S at 2.40 Å (of which 1 S is now 3.19 Å away), and lies 0.5 Å off the site. At a charge of −1, with one unpaired electron and 58% of the atoms' spin on three W, it has 6 S at 2.30 to 2.35 Å, where W had 6 S at 2.40 Å. At a charge of −2, it has 6 S at 2.31 Å, where W had 6 S at 2.40 Å.", "The defect's own relaxation in DD-RSH-CAM gained 0.02 eV at +1, 0.01 eV at 0, 0.01 eV at −1 and 0.01 eV at −2.", "At a charge of −1 the defect can capture an electron from the conduction-band bottom, which frees 0.99 eV. The atoms then move, by 1.0 amu^½ Å in mass-weighted distance, and give 0.05 eV to phonons, so the emission peaks at 0.95 eV. They relax too little within the cell for the phonons' energy to be told from noise, but by a classical estimate the band is 0.12 eV wide at half its height at 300 K. As it came, that energy is 29 meV, for a Huang–Rhys factor of 1.7, which is only for information. The two states' parabolas cross 4.6 eV up, which is the classical barrier to capture without light. Any error in DD-RSH-CAM's gap passes into these energies. With so little relaxation the barrier can't be told from noise either. This hybrid's light, as it's calculated here, wasn't checked against measurement.", "Each layer's mean position in its plane was held, since in a supercell one defect can make whole layers slide, as it couldn't in a large crystal."]}, "run_times": ["HSE06 single point, with a search for lower states, in our DFT code (54 atoms): 169 s on 8 vCPUs (AMD EPYC).", "HSE06 relaxation, with a search for lower states, in our DFT code, 4 runs (54 atoms): 97 to 1,172 s each on 8 vCPUs (AMD EPYC, Intel Xeon).", "HSE06 band edges of the host in our DFT code (6 atoms): 5 s on 16 vCPUs (AMD EPYC).", "HSE06 relaxation of the host's own cell in our DFT code (6 atoms): 15 s on 8 vCPUs (AMD EPYC).", "HSE06 band edges of the host in our DFT code (6 atoms): 19 s on 8 vCPUs (AMD EPYC).", "HSE06 relaxation, with a search for lower states, in our DFT code, 2 runs (54 atoms): 18 to 27 s each on one H200.", "DD-RSH-CAM single point, with a search for lower states, in our DFT code (54 atoms): 373 s on 8 vCPUs (AMD EPYC).", "DD-RSH-CAM relaxation, with a search for lower states, in our DFT code, 4 runs (54 atoms): 121 to 1,399 s each on 8 vCPUs (AMD EPYC, Intel Xeon).", "DD-RSH-CAM band edges of the host in our DFT code (6 atoms): 8 s on 16 vCPUs (AMD EPYC).", "DD-RSH-CAM relaxation of the host's own cell in our DFT code (6 atoms): 13 s on 8 vCPUs (AMD EPYC).", "DD-RSH-CAM band edges of the host in our DFT code (6 atoms): 12 s on 8 vCPUs (AMD EPYC).", "DD-RSH-CAM relaxation, with a search for lower states, in our DFT code, 2 runs (54 atoms): 30 to 31 s each on one H200.", "HSE06 single point, with a search for lower states, in our DFT code (54 atoms): 10 s on one H100.", "DD-RSH-CAM single point, with a search for lower states, in our DFT code (54 atoms): 15 s on one H100.", "HSE06 single point of a reference in our DFT code, 2 runs (1 to 2 atoms): 7 to 14 s each on 8 vCPUs (AMD EPYC).", "r²SCAN+rVV10 single point, with a search for lower states, in our DFT code, 4 runs (54 atoms): 24 to 143 s each on 8 vCPUs (AMD EPYC, Intel Xeon).", "r²SCAN+rVV10 single point of a reference in our DFT code, 2 runs (1 to 2 atoms): 5 to 7 s each on 8 vCPUs (Intel Xeon).", "G₀W₀ of the host in our DFT code (6 atoms): 26 s on 16 vCPUs (Intel Xeon).", "G₀W₀ of a doped supercell in our DFT code (54 atoms): 122 s on 16 vCPUs (Intel Xeon)."]}